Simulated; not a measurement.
{"formula": "ZrRh5P", "space_group": "P4/mmm", "property": "plasma frequency and Fermi velocity", "method": {"name": "r²SCAN", "program": "The DFT code and BoltzTraP2 26.3.1", "known_error": "In our tests on 28 metals, its plasma frequencies missed the measured ones by 13% in the median and were mostly too high, most of all in the magnets Fe and FeSn, at 1.7 and 2.6 times the measured."}, "notes": ["BoltzTraP2 interpolated the bands from 192 irreducible k-points. The sums over the Fermi surface are at 300 K, without spin–orbit coupling. The plasma frequency is Drude's, unscreened. All electrons are taken to have one mean free path λ, which isn't calculated. Correlations that make electrons heavier are left out."], "values": {"plasma_frequency_eV": 4.84, "rms_fermi_velocity_1e5_m_per_s": 5.11, "resistivity_times_mean_free_path_1e-16_ohm_m2": 11.9, "lowest_plasma_frequency_eV": 4.65, "highest_plasma_frequency_eV": 5.18, "resistivity_times_mean_free_path_along_best_axis_1e-16_ohm_m2": 11.0, "resistivity_times_mean_free_path_along_worst_axis_1e-16_ohm_m2": 12.4}, "structure": {"cell": {"a": 3.906, "c": 6.744}, "sites": [["Zr", "1a", 0, 0, 0], ["Rh", "1c", 0.5, 0.5, 0], ["Rh", "4i", 0, 0.5, 0.2982], ["P", "1d", 0.5, 0.5, 0.5]], "relaxed_in": "r²SCAN", "starting_structure": "a calculated one from the Alexandria database"}, "ground_state": {"method": "r²SCAN", "program": "dft", "energy_above_hull_meV_per_atom": 14, "magnetic_order": "none"}, "notes_on_the_results": {"notes": ["The plasma frequency is 4.65 eV in the ab plane and 5.18 along c, with a root mean square of 4.84. On their own k-mesh, these sums have 0.50 states per eV and atom at the Fermi level.", "The resistivity times λ is 12.4 × 10⁻¹⁶ Ω m² in the ab plane and 11.0 along c, with a harmonic mean of 11.9."]}, "run_times": {"this_property": ["r²SCAN single point with band energies, 2 runs (7 atoms, 392 k-points): 12 s (bands at 84 k-points) and 12 s (bands at 192 k-points) on 4 vCPUs (AMD EPYC).", "r²SCAN single point with band energies (7 atoms, 392 k-points, bands at 320 k-points): 9 s on 16 vCPUs (AMD EPYC).", "BoltzTraP2, band interpolation and Boltzmann transport, 2 runs (7 atoms, 9 bands): 7 s (84 irreducible k-points) and 8 s (192 irreducible k-points) on 4 vCPUs (AMD EPYC).", "Together these used 5.0 vCPU-minutes."]}}